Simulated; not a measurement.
{"fragment": "ring-C6", "formula": "C6", "abbreviations": {"ring-C6": "a ring of bare carbon atoms, C6"}, "face": "γ-TiAl(110)", "about": "Part of a survey of atoms and small clusters of C, B, Si and P, some with N or O, which a precursor or co-reactant might leave in the thermal atomic layer deposition of TiAl on itself. The slab was cut from the crystal at rev-vdW-DF2's lattice (a = 2.808, c = 4.064 Å), and is 8.4 Å thick, with its lowest 57% of atoms held and Al outermost. Its indices are those of the usual four-atom cell, whose a is √2 times that one. In rev-vdW-DF2 it had the lowest surface energy, by only 1 to 3%, of 8 endings of 5 low-index faces that aren't polar, each in its smallest cell, at chemical potentials midway between those of the film's equilibria with its two neighbouring solids. In rev-vdW-DF2's tests of this slab with Cl, CO and an adatom, a finer k-mesh than the energies' moved an energy of adsorption by up to 0.02 eV (1.3%), a wider cell (where the site was the same) by 0.02 eV (1.4%), and more held layers by 0.09 eV (6.0%), where the percentages are of those energies' mean size. The film is taken to be this form of the crystal, though it may grow in another, or be amorphous. The clean slab has no moment in rev-vdW-DF2, but r²SCAN+rVV10 has a magnetic state that is 5 meV an atom lower, which isn't used.", "method": "Plane-wave PAW DFT. rev-vdW-DF2 made the structures and vibrations, from starts that learned potentials proposed, and r²SCAN+rVV10, optB88-vdW and RPBE are single points on those structures. optB88-vdW is close kin to rev-vdW-DF2, so their agreement shows little, and RPBE has no dispersion, so it binds large fragments too weakly. A star marks what is adsorbed. Each fragment is alone in its cell on a clean face, where a film that grows is crowded and rough. Energies are electronic, with no zero-point energy unless they say so. The slab is Al48Ti36, with its lowest 48 atoms held, in a cell of 1.37 nm² by 22.5 Å, with a dipole correction. Its k-mesh is 2×2 shifted for structures and 3×3 for energies, which are extrapolated from a Gaussian smearing of 0.2 eV. Each energy had a search for lower electronic states. rev-vdW-DF2's also tested for a magnet, and the other methods have spin only where it found one. Free molecules and solids were relaxed in rev-vdW-DF2 too, in cells and meshes of their own, and each method has one cutoff for them and the slab. Atoms count as bonded within 1.22 times the sum of their covalent radii plus 0.1 Å, and hollows of different stacking aren't told apart. Wavenumbers are with the slab held still, so by the reduced mass the stretch of a bond to one of its atoms is too low, by up to about half where that atom is much the lighter.", "search": "The learned potential PET-MAD relaxed 112 starts, which were made by docking it at random sites. It then tried 96 changes to the lowest. Another learned potential relaxed 144 more starts. DFT relaxed 2 of the proposed structures.", "known_errors": ["Against 9 binding energies of H, O and small molecules on Ru, Rh and Ir, derived from measurements, the mean absolute error was 0.33 eV (29% of the mean size) in rev-vdW-DF2, 0.49 (43%) in r²SCAN+rVV10, 0.33 (29%) in optB88-vdW and 0.29 (25%) in RPBE. In rev-vdW-DF2, all of them were too strong. RPBE's error is mostly that of NH₃ and two alkanes, which it binds too weakly or not at all. In rev-vdW-DF2, 7 differences between them of over 0.2 eV (0.61 on average) were 25% off, and 100% had the right sign. So rev-vdW-DF2 missed our pass mark (0.2 eV and 25%, with differences under 50% off and 85% right in sign). Trends between faces are barely tested. No measured case had a halogen, a precursor or a large ligand, or was on Mo or a compound.", "No measured case had B, Si, P, a bare cluster or a C–C scission, and the error in an energy of formation grows with each atom.", "A random 75 early fragments were searched again, about three times as hard and from another seed. In rev-vdW-DF2 that found a state over 0.1 eV lower (3% of a mean formation energy) in 6 of them, by at most 0.8 eV. The larger ones among them had had about 50 to 65 starts on PET-MAD, where later ones have 112."], "first_starts_that_became_something_else_on_PET-MAD": {"chain-C6*": 2, "CCC(C)CC*": 1, "cyclo[C(C)CCCC]*": 1}, "formation_energy_eV": {"reaction": "6 CH4(g) → ring-C6* + 12 H2(g)", "rev-vdW-DF2": 9.69, "r²SCAN+rVV10": 11.03, "optB88-vdW": 9.56, "RPBE": 11.68, "range": "2.12 eV, 20% of their mean size (1.47 eV without RPBE)", "signs": "agree"}, "formation_energy_per_atom_eV": {"rev-vdW-DF2": 1.62, "r²SCAN+rVV10": 1.84, "optB88-vdW": 1.59, "RPBE": 1.95}, "in_rev-vdW-DF2": {"bonded": "C to 1 Al and 2 Ti (×2); C to 2 Ti (×2); C to 1 Al and 1 Ti (×2)", "bonds_to_the_slab_Å": {"C1–Al(s)": [2.04], "C1–Ti(s)": [2.2, 2.22], "C2–Ti(s)": [2.18, 2.19], "C3–Al(s)": [1.94], "C3–Ti(s)": [2.26], "C4–Al(s)": [1.94], "C4–Ti(s)": [2.26], "C5–Ti(s)": [2.17, 2.19], "C6–Al(s)": [2.03], "C6–Ti(s)": [2.2, 2.23]}, "own_bonds_Å": {"C1–C2": 1.43, "C2–C3": 1.43, "C3–C4": 1.47, "C4–C5": 1.43, "C1–C6": 1.49, "C5–C6": 1.43}, "bader_charge_e": -4.52, "bader_charges_e": {"C1": -0.93, "C2": -0.54, "C3": -0.78, "C4": -0.79, "C5": -0.55, "C6": -0.93}, "work_function_eV": {"clean": 4.29, "with_it": 4.35}, "d_band_centre_of_the_bonded_atoms_when_clean_eV": 1.13, "largest_move_of_a_slab_atom_Å": 1.53, "wavenumbers_cm-1": "245 253 311 366 388 404 495 524 594 606 708 910 913 973 1016 1077 1182 1199", "poses_and_their_eV_above_it_on_the_structures_mesh": [["C to 1 Al and 2 Ti (×2); C to 2 Ti (×2); C to 1 Al and 1 Ti (×2)", 0.0], ["C to 1 Al and 2 Ti (×4); C to 2 Al and 1 Ti (×2)", 0.2]], "structure_Å": "C1 0.00 0.00 0.20; C2 -1.11 -0.71 0.77; C3 -2.16 0.01 1.43; C4 -2.16 1.47 1.43; C5 -1.11 2.19 0.77; C6 0.00 1.49 0.20; Ti(s) -0.47 -1.80 -1.01; Ti(s) -1.87 0.74 -0.69; Al(s) 1.92 -0.66 0.05; Al(s) -3.71 -0.96 0.75; Al(s) -3.65 2.50 0.73; Ti(s) -0.52 3.30 -0.99; Al(s) 1.91 2.16 0.05"}, "notes_on_the_results": {"doubts": ["It moves an atom of the slab by 1.53 Å, so it doesn't simply lie on the face as that was cut."]}, "run_times": ["a search for a fragment's poses with the learned potential PET-MAD (90 atoms): 615 s on 16 vCPUs (AMD EPYC).", "relaxations with a learned potential, and not DFT (90 atoms): 13 s on one shared H100.", "rev-vdW-DF2 relaxation of a slab, 3 runs (84 to 90 atoms): 24 to 213 s each on 16 vCPUs (AMD EPYC, Intel Xeon).", "rev-vdW-DF2 single point on a slab, with a search for lower electronic states, 3 runs (84 to 90 atoms): 16 to 295 s each on 16 vCPUs (AMD EPYC).", "r²SCAN+rVV10 single point on a slab, with a search for lower electronic states, 2 runs (84 to 90 atoms): 80 to 198 s each on 16 vCPUs (AMD EPYC).", "optB88-vdW single point on a slab, with a search for lower electronic states, 2 runs (84 to 90 atoms): 35 to 162 s each on 16 vCPUs (AMD EPYC, Intel Xeon).", "RPBE single point on a slab, with a search for lower electronic states, 2 runs (84 to 90 atoms): 23 to 43 s each on 16 vCPUs (AMD EPYC).", "rev-vdW-DF2 force constants of an adsorbate by finite differences in the DFT code (90 atoms): 728 s on 16 vCPUs (Intel Xeon)."]}